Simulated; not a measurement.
{"formula": "V6ZnAl", "space_group": "Amm2", "property": "plasma frequency and Fermi velocity", "method": {"name": "r²SCAN", "program": "The DFT code and BoltzTraP2 26.3.1", "known_error": "In our tests on 28 metals, its plasma frequencies missed the measured ones by 13% in the median and were mostly too high, most of all in the magnets Fe and FeSn, at 1.7 and 2.6 times the measured."}, "notes": ["BoltzTraP2 interpolated the bands from 420 irreducible k-points. The sums over the Fermi surface are at 300 K, without spin–orbit coupling. The plasma frequency is Drude's, unscreened. All electrons are taken to have one mean free path λ, which isn't calculated. Correlations that make electrons heavier are left out.", "These are the figures of the magnetic order that is given, and can change much with that order.", "The remaining notes are on the crystal's structure and ground state.", "r²SCAN can give a metal moments that are too large, or that the real one lacks, and can choose the wrong order.", "r²SCAN's large moments on V made several metals' volumes over 5% too large in our tests."], "values": {"plasma_frequency_eV": 1.91, "rms_fermi_velocity_1e5_m_per_s": 1.58, "resistivity_times_mean_free_path_1e-16_ohm_m2": 23.3, "lowest_plasma_frequency_eV": 1.75, "highest_plasma_frequency_eV": 2.09, "resistivity_times_mean_free_path_along_best_axis_1e-16_ohm_m2": 19.9, "resistivity_times_mean_free_path_along_worst_axis_1e-16_ohm_m2": 28.9}, "structure": {"cell": {"a": 4.276, "b": 5.962, "c": 8.775}, "sites": [["V", "2a", 0, 0, 0], ["V", "2b", 0.5, 0, 0.267], ["V", "4d", 0, 0.2608, 0.7492], ["V", "4e", 0.5, 0.2591, 0.5222], ["Zn", "2a", 0, 0, 0.4993], ["Al", "2b", 0.5, 0, 0.7733]], "relaxed_in": "r²SCAN", "starting_structure": "a calculated one from the Alexandria database"}, "ground_state": {"method": "r²SCAN", "program": "dft", "energy_above_hull_meV_per_atom": 28, "magnetic_order": "antiferromagnetic"}, "notes_on_the_results": {"notes": ["The plasma frequency is 2.09 eV along a, 1.87 along c and 1.75 along b, with a root mean square of 1.91. On their own k-mesh, these sums have 0.78 states per eV and atom at the Fermi level.", "The resistivity times λ is 19.9 × 10⁻¹⁶ Ω m² along a, 22.8 along c and 28.9 along b, with a harmonic mean of 23.3."]}, "run_times": {"this_property": ["r²SCAN single point with band energies, 5 runs (16 atoms, 384 k-points, spin-polarised): from 56 s (bands at 69 k-points) to 1.7 min (bands at 320 k-points) on 16 vCPUs (AMD EPYC), summing to 6.8 min.", "BoltzTraP2, band interpolation and Boltzmann transport, 3 runs (16 atoms): from 5 s (16 bands, 69 irreducible k-points) to 9 s (18 bands, 420 irreducible k-points) on 4 vCPUs (AMD EPYC), summing to 20 s.", "Together these used 1.8 vCPU-hours."]}}